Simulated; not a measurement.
{"film": "amorphous InGaZnO₄", "defect": "an oxygen vacancy", "series": "Oxygen vacancies in amorphous InGaZnO₄, from site to site", "method": "Plane-wave PAW DFT in our DFT code, at the one k-point (¼, ¼, ¼) and at the film's own fixed lattice. r²SCAN found the structures, with the middle of a smooth cutoff at 330 eV in the searches and then at 540 eV. HSE06, DD-PBE0 and HISS are single points at those structures, at 510 eV. DD-PBE0 has 1/ε∞ = 0.276 of exact exchange, by the film's calculated ε∞, and HISS is a double range-separated hybrid. An even number of electrons was relaxed without spin, and then tested for a lower magnetic state in r²SCAN, but in the hybrids only at saddles with a narrow gap. \"HSE06, relaxed\" is no single point, but has each structure converged again in HSE06. At each charge DFT relaxed starting structures about the site, and for a full shell that stayed there a learned potential proposed more. The lowest form at the site was taken, which needn't be the lowest in the cell. Where hops were searched, it then settled, step by step, into any lower minimum that it reaches with its electrons kept, either over less than 0.2 eV or, if that minimum is no hop away, by a way no higher than its lowest hop. Values are for the settled form unless they say otherwise. A vacancy lies at that O site of the perfect film which is left over when all O are matched to those by the least movement, so it can move while trapped electrons stay on some of the same metals. An ionised one often settles at another site, and its main level then includes that move. Annealing, which wasn't done, would let an ionised one find lower sites and the glass close up further about it, and so raise its levels. A formation energy has the Fermi level at the conduction edge, counts O from ½O₂ and H from ½H₂ at rest, and has Kumagai and Oba's correction for a charge's images. A level (q/q′) is the Fermi level at which those charges tie. Levels are counted from the same method's conduction edge in the perfect cell, with its atoms at rest, so a negative one is in the gap and a positive one in the band. That edge is at Γ, from a 2×2×2 mesh. Electrons that spread over more than a quarter of the atoms are the band's, and give no value. Atoms' shares and charges, lengths and harmonic wavenumbers are r²SCAN's. A free energy adds the ideal gas and three modes for each atom that comes or goes, and no other change in the film's vibrations or edges. To see whether the glass itself had relaxed, each full shell's form was undone, with any missing O put back in the best of up to 25 holes. A form one hop away wasn't, and may include such a gain. It's the end of one of the lowest few hops, and others may end lower. In, Ga and Zn count as bonded to O within 2.65, 2.35 and 2.5 Å, and to H within 2.45, 2.2 and 2.25. A bond to O is broken or made if it passes that by 0.15 Å on both sides. Coordinates are in Å from the O, the vacant site, the H or the middle of two H.", "film's_making": "The film is modelled by 8 cubic, periodic and stoichiometric cells of 168 atoms, with no surface and no hydrogen of their own. A learned potential cooled each from a melt, at 10 K/ps from 1,900 to 700 K, at no pressure. r²SCAN relaxed the cells to zero pressure, though a cube keeps a shear stress of about 1 GPa, and aged them: it put a vacancy (neutral, and +2) or a proton at each O, or a hydride beside each metal atom, relaxed, undid that and relaxed again, and kept any form that was over 0.04 eV lower with no O–O or metal–metal bond. A wider search can still find lower ones. A sputtered or ALD film isn't made so, and its structure may differ.", "known_errors": "At 34 sites r²SCAN's search was repeated with twice the effort and another seed. Of their 60 forms, 49 kept their energy within 0.05 eV. Seven came out lower, by up to 0.4 eV (about 30% of r²SCAN's gap), and four higher, by up to 0.75. Forms in five compositions were relaxed again in cells eight times as large, in r²SCAN at the lower cutoff and with no new search. Some bare vacancies then gave their electrons to the band, and fell by 0.4 to 1.5 eV (30% of r²SCAN's gap or more), so the small cell can hold forms that a film wouldn't. They were all three neutral ones whose filled level lay within 0.3 eV of the conduction edge, three of 13 from there to 0.7, and seven of nine at +1 within 0.6, but none of 13 deeper forms. With electrons kept at the defect, 39 levels moved by 0.05 eV (root mean square; 4% of that gap), and 81 formation energies by 0.06, but 20 others, in which more than five atoms move over 0.5 Å, by 0.18 (15%). At the same structures, 16 r²SCAN levels differed in VASP by 0.04 eV, and 40 formation energies by 0.07 (root mean squares; 3 and 5% of the gap). From each method's conduction edge, 29 levels lay on average 0.57 eV higher in r²SCAN than in the RPA with G₀W₀'s edge, and 0.40 higher in HSE06 (19 and 14% of G₀W₀'s gap). DD-PBE0's and HISS's differed from the RPA's by 2 and 5% of it (root mean squares), though their gaps are 17% wider. Where the ionised vacancy barely stays at its site, how far it settles depends on the search. ", "lab_check": "We found no measured thermodynamic level or formation energy of this defect in an amorphous film, so those and their trends with composition are unchecked. In crystalline ZnO, each method makes the vacancy deep, with no stable +1 charge, as is observed. Its filled level's depth there was 32% (1.0 eV) less than its absorption peak's energy in HSE06, which misses our bar of 0.8 eV, and 9 to 11% less in DD-PBE0 and HISS. With no bar set, 53 neutral vacancies' filled levels in amorphous InGaZnO₄ were compared with the mean optical depths of states in two sorts of transistor, which were put down to vacancies only by comparison with DFT. On average HSE06's were 17 and 31% too shallow, DD-PBE0's 36 and 13% too deep, and HISS's within 15%. HSE06's gap of amorphous InGaZnO₄ is 21% under measured ones, and DD-PBE0's and HISS's are 8 to 9% over.", "cell": {"atoms": "In24 Ga24 Zn24 O96", "side_Å": 12.75, "film's_density_g/cm³": 5.84}, "site": "cell 6, site 119 (In3Zn), an O that was chosen at random, apart from its cell's others", "that_O_in_the_perfect_film": {"its_metals_(and_how_many_O_each_has)": "Zn at 1.91 Å (4 O), In at 2.16 Å (6 O), In at 2.16 Å (6 O), In at 2.29 Å (6 O)", "Bader_charge_e": -1.3, "electron's_potential_energy_over_the_mean_at_O_eV": 0.02, "atoms_within_3.5_Å_xyz": "O 0.00 0.00 0.00; Zn 0.26 -0.30 1.87; In -0.28 -1.47 -1.56; In -1.63 1.39 -0.31; In 1.66 1.57 -0.17; O 0.00 2.47 -1.16; O 1.85 0.92 1.79; O -1.52 0.22 -2.33; O -1.65 -2.49 -0.05; O 2.18 0.63 -2.00; Zn 0.30 1.22 -2.79; O 0.84 -2.16 2.05; O 1.31 -2.67 -0.98; O -1.49 2.40 1.56; Ga 2.11 -2.42 0.66; O -3.31 0.16 -0.39; O 3.24 -1.02 0.58; O -0.82 0.02 3.40"}, "cell's_gap_eV": {"r²SCAN": 1.39, "HSE06": 2.47, "DD-PBE0": 3.43, "HISS": 3.43, "HSE06, relaxed": 2.52}, "calculated_static_permittivity_in_the_correction": 13.1, "charges": [{"charge": "+2", "starting_structures": "29, of which 4 went to another place or bonding", "has_settled_at_another_O_site": {"its_metals_(and_how_many_O_each_has)": "Zn at 1.91 Å (5 O), In at 2.04 Å (5 O), In at 2.10 Å (6 O)", "Bader_charge_e": -1.27, "electron's_potential_energy_over_the_mean_at_O_eV": 1.05}, "from_the_chosen_site_Å": 6.13, "film's_change": {"furthest_move": "O by 3.45 Å", "move_over_0.5_Å": "2 O", "bonds_broken": "3 In–O, 2 Ga–O and 1 Zn–O", "bonds_made": "3 In–O, 2 Ga–O and 1 Zn–O"}, "atoms_within_3.5_Å_xyz": "Zn -0.49 -2.08 -0.09; In 0.24 0.47 2.18; O -0.13 -1.55 1.81; O -1.62 1.62 -0.78; In 0.23 1.75 -1.67; O 1.97 1.52 -0.52; O 0.81 -2.04 -1.47; O -2.34 -1.29 -0.69; O -1.67 1.45 1.95; Ga -2.98 0.45 -0.80; O 1.24 2.21 2.12; Ga -1.55 2.89 0.77; O 0.05 3.41 0.03", "formation_energy_eV": {"r²SCAN": 2.26, "HSE06": 2.38, "DD-PBE0": 3.22, "HISS": 3.39, "HSE06, relaxed": 2.4}, "of_which_the_images'_correction_in_r²SCAN_eV": 0.42, "a_lower_form_one_hop_away": {"hop": "the vacancy moves", "barrier_in_r²SCAN_eV": 1.13, "formation_energy_eV": {"r²SCAN": 2.11, "HSE06": 2.29, "DD-PBE0": 3.12, "HISS": 3.29, "HSE06, relaxed": 2.33}}, "formation_energy_at_the_chosen_site,_before_it_settles_eV": {"r²SCAN": 4.41, "HSE06": 4.59, "DD-PBE0": 5.45, "HISS": 5.71, "HSE06, relaxed": 4.62}}, {"charge": "+1", "starting_structures": "3", "trapped_electrons": {"of_the_highest_filled_level": "Zn with 3 O has 26% (and gains 0.36 e), In with 5 O has 12% (and gains 0.23 e)", "closest_of_those_metals": "Zn–In at 3.08 Å, against 3.34 in the perfect film"}, "film's_change": {"furthest_move": "O by 0.28 Å"}, "trapped_electrons'_Kohn–Sham_level_eV": {"r²SCAN": -0.76, "HSE06": -1.3, "DD-PBE0": -2.16, "HISS": -1.88, "HSE06, relaxed": -1.25}, "formation_energy_eV": {"r²SCAN": 4.2, "HSE06": 4.19, "DD-PBE0": 4.66, "HISS": 5.0, "HSE06, relaxed": 4.21}, "of_which_the_images'_correction_in_r²SCAN_eV": 0.12}, {"charge": "0", "starting_structures": "35", "trapped_electrons": {"of_the_highest_filled_level": "Zn with 3 O has 23% (and gains 0.60 e), In with 5 O has 13% (and gains 0.44 e)", "closest_of_those_metals": "Zn–In at 2.71 Å, against 3.34 in the perfect film"}, "film's_change": {"furthest_move": "Zn by 0.38 Å"}, "atoms_within_3.5_Å_xyz": "Zn 0.07 -0.22 1.55; In -1.55 1.22 -0.08; In -0.30 -1.56 -1.63; In 1.74 1.74 -0.18; O -1.46 0.16 -2.17; O -0.03 2.41 -1.08; O 1.80 0.92 1.71; O 0.80 -2.04 1.97; O 2.15 0.63 -1.95; O -1.64 -2.50 -0.08; Zn 0.27 1.21 -2.75; O 1.32 -2.63 -1.01; Ga 2.10 -2.39 0.66; O -3.34 0.13 -0.37; O -0.77 0.05 3.32; O -1.67 2.52 1.63; O 3.25 -1.02 0.56", "trapped_electrons'_Kohn–Sham_level_eV": {"r²SCAN": -0.64, "HSE06": -1.18, "DD-PBE0": -2.02, "HISS": -1.68, "HSE06, relaxed": -1.23}, "formation_energy_eV": {"r²SCAN": 3.89, "HSE06": 3.65, "DD-PBE0": 3.72, "HISS": 4.14, "HSE06, relaxed": 3.64}, "a_lower_form_one_hop_away": {"hop": "the vacancy moves", "barrier_in_r²SCAN_eV": 1.82, "formation_energy_eV": {"r²SCAN": 3.73, "HSE06": 3.5, "DD-PBE0": 3.55, "HISS": 3.89, "HSE06, relaxed": 3.49}}}], "level_(+2/0)_from_the_conduction_edge_eV": {"r²SCAN": 0.81, "HSE06": 0.64, "DD-PBE0": 0.25, "HISS": 0.38, "HSE06, relaxed": 0.62}, "that_level_with_the_lower_forms_one_hop_away_eV": {"r²SCAN": 0.81, "HSE06": 0.61, "DD-PBE0": 0.21, "HISS": 0.3, "HSE06, relaxed": 0.58}, "stable_charge_at_the_conduction_edge,_before_any_hop": {"r²SCAN": "+2", "HSE06": "+2", "DD-PBE0": "+2", "HISS": "+2", "HSE06, relaxed": "+2"}, "those_methods_agree_on_it": true, "levels_with_every_charge_at_the_chosen_site_eV": {"(+2/0)": {"r²SCAN": -0.26, "HSE06": -0.47, "DD-PBE0": -0.86, "HISS": -0.78, "HSE06, relaxed": -0.49}, "(+2/+1)": {"r²SCAN": -0.21, "HSE06": -0.4, "DD-PBE0": -0.79, "HISS": -0.71, "HSE06, relaxed": -0.41}, "(+1/0)": {"r²SCAN": -0.31, "HSE06": -0.54, "DD-PBE0": -0.93, "HISS": -0.86, "HSE06, relaxed": -0.56}}, "correlation_energy_U_there,_the_second_electron's_level_less_the_first's_eV": {"r²SCAN": -0.1, "HSE06": -0.14, "DD-PBE0": -0.14, "HISS": -0.15, "HSE06, relaxed": -0.15}, "note_on_the_runs": "A run of rough relaxations has up to four, with the time of all and the steps of the longest.", "run_times": ["rough r²SCAN relaxations of a search, in our DFT code, 9 runs (167 to 168 atoms): 53 to 504 s each on 4 vCPUs (AMD EPYC).", "relaxations with a learned potential, and not DFT, 2 runs (167 atoms): 7 s each on one shared H100.", "rough r²SCAN relaxations of a search, in our DFT code, 15 runs (167 to 168 atoms): 48 to 258 s each on 8 vCPUs (AMD EPYC).", "r²SCAN relaxation and single point, in our DFT code, 4 runs (167 atoms): 203 to 347 s each on 8 vCPUs (AMD EPYC).", "single points in HSE06, DD-PBE0, HISS, with the search for lower states, in our DFT code, 5 runs (167 to 168 atoms): 39 to 133 s each on one H200.", "HSE06 relaxation and single point, in our DFT code, 5 runs (167 to 168 atoms): 20 to 52 s each on one H200.", "the molecule O₂ in each method, in our DFT code (2 atoms): 231 s on 8 vCPUs (AMD EPYC).", "r²SCAN force constants by finite differences, in our DFT code (168 atoms): 231 s on 8 vCPUs (AMD EPYC).", "r²SCAN relaxation and single point, in our DFT code (168 atoms): 17 s on one H100.", "single points in r²SCAN, HSE06, DD-PBE0, HISS, with the search for lower states, in our DFT code (168 atoms): 146 s on one H100.", "single points in HSE06, with the search for lower states, in our DFT code (168 atoms): 40 s on one H100."]}